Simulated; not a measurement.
{"formula": "CH3LiO3", "space_group": "Pna2_1", "property": "Bader charges", "method": {"name": "r²SCAN+rVV10, with Bader's analysis of the density", "program": "our DFT code", "known_error": "In our tests on over 100 crystals, our DFT code's and VASP's mean charges of an element differed by 0.01 e in the median, and by about 0.3 e at most, in perchlorates, where our DFT code's match a calculation with all the electrons."}, "notes": ["Sites are numbered by element in the order of the structure's list, and are given only where an element's atoms differ by 0.05 e or more.", "A Bader charge is not an oxidation state: in a salt it's usually smaller, and in an alloy it also counts how the atoms share the space.", "Our own script averages the atoms' charges, and gives any maximum of the density on a bond between two like atoms of a non-metal or metalloid to those atoms.", "The remaining notes are on the crystal's structure and ground state.", "The gap in r²SCAN+rVV10 is typically 20 to 30% too narrow, by our tests."], "structure": {"cell": {"a": 9.917, "b": 6.206, "c": 4.759}, "sites": [["Li", "4a", 0.0515, 0.114, 0], ["H", "4a", 0.0196, 0.5197, 0.3843], ["H", "4a", 0.1275, 0.6038, 0.6046], ["H", "4a", 0.2087, 0.6482, 0.1068], ["C", "4a", 0.2008, 0.1083, 0.4821], ["O", "4a", 0.0301, 0.6055, 0.5561], ["O", "4a", 0.0917, 0.0815, 0.6115], ["O", "4a", 0.2142, 0.0943, 0.2199]], "relaxed_in": "r²SCAN+rVV10", "starting_structure": "a calculated one from the Materials Project"}, "values": {"mean_charges_e": {"Li": 0.9, "H": 0.44, "C": 1.73, "O": -1.32}, "charges_of_unlike_sites_e": {"H1": 0.63, "H2": 0.64, "H3": 0.06}, "mean_basin_volumes_Å3": {"Li": 3.0, "H": 3.4, "C": 6.3, "O": 17.9}}, "ground_state": {"method": "r²SCAN+rVV10", "program": "our DFT code", "energy_above_hull_meV_per_atom": 68, "magnetic_order": "none"}, "run_times": {"this_property": ["Our DFT code, r²SCAN+rVV10 single point with Bader charges (32 atoms, 120 k-points): 17 s on 16 vCPUs (AMD EPYC)."]}}